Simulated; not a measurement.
{"formula": "MgZn7O8", "space_group": "Cm", "property": "shifts of the vibrations at Γ with pressure", "method": {"name": "harmonic modes at Γ, from force constants by perturbation theory in r²SCAN, in cells with 2% less and more volume, with the shape and atoms relaxed", "program": "The DFT code, with our own scripts for the modes and their slopes", "known_error": "In our tests on 14 insulators without moments, half of 62 measured slopes, all under 10 cm⁻¹ per GPa, were met within 0.4, and nine in ten within 1.1."}, "notes": ["A Grüneisen parameter is −d ln ν/d ln V, and a slope is that times the frequency over the bulk modulus, both at zero pressure and 0 K.", "In our tests, two codes' Grüneisen parameters differed by up to 0.15 for lines above 170 cm⁻¹, and mostly by up to 0.4 for those from 90 to 150, and none under 90 was compared. For a line near 90 cm⁻¹ that pressure softens fast, they were −5.9 and −4.4.", "Polar modes are taken at their transverse frequencies.", "The cell's angles change too, so the axes' changes needn't add up to the volume's.", "The remaining notes are on the crystal's structure and ground state.", "The gap of an oxide of Zn, Cd, In or tetravalent Sn in r²SCAN is often half the real one."], "structure": {"cell": {"a": 10.398, "b": 6.478, "c": 7.649, "beta": 132.82}, "sites": [["Mg", "2a", 0, 0, 0], ["Zn", "2a", 0.0854, 0, 0.6678], ["Zn", "2a", 0.5023, 0, 0.0019], ["Zn", "2a", 0.5832, 0, 0.6656], ["Zn", "4b", 0.2499, 0.2514, 0.4994], ["Zn", "4b", 0.3349, 0.2482, 0.167], ["O", "2a", 0.1894, 0, 0.9999], ["O", "2a", 0.2754, 0, 0.6672], ["O", "2a", 0.6926, 0, 0.0006], ["O", "2a", 0.775, 0, 0.6682], ["O", "4b", 0.0245, 0.2493, 0.166], ["O", "4b", 0.441, 0.2505, 0.5001]], "relaxed_in": "r²SCAN", "starting_structure": "an ordered model of a disordered alloy, made by putting other elements into a structure from the Materials Project or the Crystallography Open Database and relaxing it with the learned potential PET-OMat"}, "values": {"highest_mode_slope_cm-1_per_GPa": 5.4, "highest_mode_gruneisen_parameter": 1.43, "least_gruneisen_parameter_of_modes_from_50_cm-1": -1.8, "modes": [{"frequency_cm-1": 90, "symmetry": "A″", "allowed_in": "Raman and infrared", "gruneisen_parameter": -1.8, "slope_cm-1_per_GPa": -1.1, "kinetic_energy_and_motion": "Zn 85%"}, {"frequency_cm-1": 97, "symmetry": "A′", "allowed_in": "Raman and infrared", "gruneisen_parameter": -1.4, "slope_cm-1_per_GPa": -0.9, "kinetic_energy_and_motion": "Zn 84%"}, {"frequency_cm-1": 98, "symmetry": "A″", "allowed_in": "Raman and infrared", "gruneisen_parameter": -1.4, "slope_cm-1_per_GPa": -0.9, "kinetic_energy_and_motion": "Zn 82%, O 15%"}, {"frequency_cm-1": 110, "symmetry": "A″", "allowed_in": "Raman and infrared", "gruneisen_parameter": -1.0, "slope_cm-1_per_GPa": -0.8, "kinetic_energy_and_motion": "Zn 89%"}, {"frequency_cm-1": 112, "symmetry": "A′", "allowed_in": "Raman and infrared", "gruneisen_parameter": -1.0, "slope_cm-1_per_GPa": -0.8, "kinetic_energy_and_motion": "Zn 89%"}, {"frequency_cm-1": 115, "symmetry": "A″", "allowed_in": "Raman and infrared", "gruneisen_parameter": -1.0, "slope_cm-1_per_GPa": -0.8, "kinetic_energy_and_motion": "Zn 88%"}, {"frequency_cm-1": 116, "symmetry": "A′", "allowed_in": "Raman and infrared", "gruneisen_parameter": -0.9, "slope_cm-1_per_GPa": -0.8, "kinetic_energy_and_motion": "Zn 86%"}, {"frequency_cm-1": 116, "symmetry": "A″", "allowed_in": "Raman and infrared", "gruneisen_parameter": -1.1, "slope_cm-1_per_GPa": -0.8, "kinetic_energy_and_motion": "Zn 89%"}, {"frequency_cm-1": 117, "symmetry": "A′", "allowed_in": "Raman and infrared", "gruneisen_parameter": -1.0, "slope_cm-1_per_GPa": -0.8, "kinetic_energy_and_motion": "Zn 86%"}, {"frequency_cm-1": 126, "symmetry": "A″", "allowed_in": "Raman and infrared", "gruneisen_parameter": -1.0, "slope_cm-1_per_GPa": -0.8, "kinetic_energy_and_motion": "Zn 85%"}, {"frequency_cm-1": 134, "symmetry": "A′", "allowed_in": "Raman and infrared", "gruneisen_parameter": -0.7, "slope_cm-1_per_GPa": -0.6, "kinetic_energy_and_motion": "Zn 76%"}, {"frequency_cm-1": 142, "symmetry": "A′", "allowed_in": "Raman and infrared", "gruneisen_parameter": -0.5, "slope_cm-1_per_GPa": -0.5, "kinetic_energy_and_motion": "Zn 67%, Mg 17%, O 17%"}, {"frequency_cm-1": 150, "symmetry": "A″", "allowed_in": "Raman and infrared", "gruneisen_parameter": -0.7, "slope_cm-1_per_GPa": -0.7, "kinetic_energy_and_motion": "Zn 71%"}, {"frequency_cm-1": 183, "symmetry": "A′", "allowed_in": "Raman and infrared", "gruneisen_parameter": 0.1, "slope_cm-1_per_GPa": 0.1, "kinetic_energy_and_motion": "Zn 82%"}, {"frequency_cm-1": 241, "symmetry": "A′", "allowed_in": "Raman and infrared", "gruneisen_parameter": 0.94, "slope_cm-1_per_GPa": 1.5, "kinetic_energy_and_motion": "Zn 94%"}, {"frequency_cm-1": 259, "symmetry": "A′", "allowed_in": "Raman and infrared", "gruneisen_parameter": 1.07, "slope_cm-1_per_GPa": 1.9, "kinetic_energy_and_motion": "Zn 99%"}, {"frequency_cm-1": 261, "symmetry": "A′", "allowed_in": "Raman and infrared", "gruneisen_parameter": 1.02, "slope_cm-1_per_GPa": 1.8, "kinetic_energy_and_motion": "Zn 99%"}, {"frequency_cm-1": 265, "symmetry": "A″", "allowed_in": "Raman and infrared", "gruneisen_parameter": 1.05, "slope_cm-1_per_GPa": 1.9, "kinetic_energy_and_motion": "Zn 99%"}, {"frequency_cm-1": 315, "symmetry": "A′", "allowed_in": "Raman and infrared", "gruneisen_parameter": 0.99, "slope_cm-1_per_GPa": 2.1, "kinetic_energy_and_motion": "Zn 48%, Mg 33%, O 19%"}, {"frequency_cm-1": 322, "symmetry": "A′", "allowed_in": "Raman and infrared", "gruneisen_parameter": 0.97, "slope_cm-1_per_GPa": 2.1, "kinetic_energy_and_motion": "Zn 45%, Mg 35%, O 20%"}, {"frequency_cm-1": 329, "symmetry": "A″", "allowed_in": "Raman and infrared", "gruneisen_parameter": 0.99, "slope_cm-1_per_GPa": 2.2, "kinetic_energy_and_motion": "Zn 48%, Mg 33%, O 20%"}, {"frequency_cm-1": 383, "symmetry": "A′", "allowed_in": "Raman and infrared", "gruneisen_parameter": 1.94, "slope_cm-1_per_GPa": 5.0, "kinetic_energy_and_motion": "O 78%, Zn 17%; stretches Zn–O"}, {"frequency_cm-1": 405, "symmetry": "A″", "allowed_in": "Raman and infrared", "gruneisen_parameter": 1.97, "slope_cm-1_per_GPa": 5.4, "kinetic_energy_and_motion": "O 81%, Zn 17%; stretches Zn–O"}, {"frequency_cm-1": 405, "symmetry": "A′", "allowed_in": "Raman and infrared", "gruneisen_parameter": 1.97, "slope_cm-1_per_GPa": 5.5, "kinetic_energy_and_motion": "O 81%, Zn 17%; stretches Zn–O"}, {"frequency_cm-1": 428, "symmetry": "A″", "allowed_in": "Raman and infrared", "gruneisen_parameter": 1.99, "slope_cm-1_per_GPa": 5.8, "kinetic_energy_and_motion": "O 86%; stretches Zn–O"}, {"frequency_cm-1": 431, "symmetry": "A′", "allowed_in": "Raman and infrared", "gruneisen_parameter": 1.9, "slope_cm-1_per_GPa": 5.6, "kinetic_energy_and_motion": "O 88%; stretches Zn–O"}, {"frequency_cm-1": 435, "symmetry": "A′", "allowed_in": "Raman and infrared", "gruneisen_parameter": 1.89, "slope_cm-1_per_GPa": 5.6, "kinetic_energy_and_motion": "O 87%; stretches Zn–O"}, {"frequency_cm-1": 442, "symmetry": "A″", "allowed_in": "Raman and infrared", "gruneisen_parameter": 1.85, "slope_cm-1_per_GPa": 5.6, "kinetic_energy_and_motion": "O 87%; stretches Zn–O"}, {"frequency_cm-1": 447, "symmetry": "A″", "allowed_in": "Raman and infrared", "gruneisen_parameter": 1.78, "slope_cm-1_per_GPa": 5.4, "kinetic_energy_and_motion": "O 88%; stretches Zn–O"}, {"frequency_cm-1": 448, "symmetry": "A′", "allowed_in": "Raman and infrared", "gruneisen_parameter": 1.78, "slope_cm-1_per_GPa": 5.4, "kinetic_energy_and_motion": "O 88%; stretches Zn–O"}, {"frequency_cm-1": 452, "symmetry": "A″", "allowed_in": "Raman and infrared", "gruneisen_parameter": 1.8, "slope_cm-1_per_GPa": 5.5, "kinetic_energy_and_motion": "O 88%; stretches Zn–O"}, {"frequency_cm-1": 453, "symmetry": "A′", "allowed_in": "Raman and infrared", "gruneisen_parameter": 1.89, "slope_cm-1_per_GPa": 5.8, "kinetic_energy_and_motion": "O 89%; stretches Zn–O"}, {"frequency_cm-1": 454, "symmetry": "A″", "allowed_in": "Raman and infrared", "gruneisen_parameter": 1.89, "slope_cm-1_per_GPa": 5.8, "kinetic_energy_and_motion": "O 89%; stretches Zn–O"}, {"frequency_cm-1": 469, "symmetry": "A″", "allowed_in": "Raman and infrared", "gruneisen_parameter": 1.8, "slope_cm-1_per_GPa": 5.7, "kinetic_energy_and_motion": "O 89%; stretches Zn–O"}, {"frequency_cm-1": 480, "symmetry": "A′", "allowed_in": "Raman and infrared", "gruneisen_parameter": 1.6, "slope_cm-1_per_GPa": 5.2, "kinetic_energy_and_motion": "O 90%; stretches Zn–O"}, {"frequency_cm-1": 511, "symmetry": "A′", "allowed_in": "Raman and infrared", "gruneisen_parameter": 1.68, "slope_cm-1_per_GPa": 5.9, "kinetic_energy_and_motion": "O 76%, Mg 22%; stretches Mg–O and Zn–O"}, {"frequency_cm-1": 519, "symmetry": "A′", "allowed_in": "Raman and infrared", "gruneisen_parameter": 1.74, "slope_cm-1_per_GPa": 6.2, "kinetic_energy_and_motion": "O 75%, Mg 22%; stretches Mg–O and Zn–O"}, {"frequency_cm-1": 523, "symmetry": "A″", "allowed_in": "Raman and infrared", "gruneisen_parameter": 1.74, "slope_cm-1_per_GPa": 6.2, "kinetic_energy_and_motion": "O 70%, Mg 29%; stretches Mg–O and Zn–O"}, {"frequency_cm-1": 539, "symmetry": "A′", "allowed_in": "Raman and infrared", "gruneisen_parameter": 1.31, "slope_cm-1_per_GPa": 4.8, "kinetic_energy_and_motion": "O 96%"}, {"frequency_cm-1": 545, "symmetry": "A′", "allowed_in": "Raman and infrared", "gruneisen_parameter": 1.32, "slope_cm-1_per_GPa": 4.9, "kinetic_energy_and_motion": "O 94%; stretches Zn–O"}, {"frequency_cm-1": 548, "symmetry": "A′", "allowed_in": "Raman and infrared", "gruneisen_parameter": 1.3, "slope_cm-1_per_GPa": 4.9, "kinetic_energy_and_motion": "O 98%; stretches Zn–O"}, {"frequency_cm-1": 549, "symmetry": "A″", "allowed_in": "Raman and infrared", "gruneisen_parameter": 1.3, "slope_cm-1_per_GPa": 4.9, "kinetic_energy_and_motion": "O 99%; stretches Zn–O"}, {"frequency_cm-1": 551, "symmetry": "A′", "allowed_in": "Raman and infrared", "gruneisen_parameter": 1.37, "slope_cm-1_per_GPa": 5.1, "kinetic_energy_and_motion": "O 94%"}, {"frequency_cm-1": 553, "symmetry": "A′", "allowed_in": "Raman and infrared", "gruneisen_parameter": 1.48, "slope_cm-1_per_GPa": 5.6, "kinetic_energy_and_motion": "O 88%"}, {"frequency_cm-1": 554, "symmetry": "A″", "allowed_in": "Raman and infrared", "gruneisen_parameter": 1.43, "slope_cm-1_per_GPa": 5.4, "kinetic_energy_and_motion": "O 92%; stretches Zn–O"}], "bulk_modulus_GPa": 147, "percent_change_of_axes_for_1_percent_of_volume": {"a": 0.35, "b": 0.33, "c": 0.33}}, "ground_state": {"method": "r²SCAN", "program": "dft", "energy_above_hull_meV_per_atom": 12, "magnetic_order": "none"}, "notes_on_the_results": {"notes": ["A separate calculation of its harmonic spectrum, by frozen waves, found no imaginary mode at its own wavevectors."]}, "run_times": {"this_property": ["r²SCAN relaxation in a fixed cell, 7 runs (16 atoms, 192 k-points): from 12 s (3 steps) to 36 s (4 steps) on 16 vCPUs, summing to 2.4 min.", "r²SCAN DFPT Γ-point phonons with their ground state, 3 runs (16 atoms, 96 k-points): 59 to 98 s each on 16 vCPUs (AMD EPYC), summing to 3.7 min.", "Together these used 98 vCPU-minutes."]}}